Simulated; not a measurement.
{"material": "Ni₂In on Ga₂AsSb(001)", "family": "metallic compounds on III–V and II–VI semiconductors", "design": {"semiconductor": "Ga2AsSb", "face": "(001)", "contact": "Ni2In"}, "name": "Ni₂In on Ga₂AsSb(001)", "semiconductor": "Ga2AsSb", "semiconductor_face": "(001)", "contact": "Ni2In", "contact_structure": "relaxed from COD 7063465", "contact_space_group": "P6_3/mmc", "spin": "none, so any magnetic order is left out", "terminating_element": null, "segregated_element": null, "method": "Periodic cells of alternating semiconductor and contact, each with two interfaces and its own orientation of the contact, which takes the strain. The learned potential PET-MAD chose each cell's endings and arrangement. Our DFT code then relaxed all but the semiconductor's middle in r²SCAN (PAW, 480 eV). A barrier joins r²SCAN's Fermi level to the bulk's HSE06 band edges through the electrostatic potential in that middle, with spin–orbit coupling in the valence edge. It and the interface energy are means of the cell's two interfaces. The interface energy is against the bulk semiconductor and the strained contact, whose strain energy is the learned potential's, at the chemical potentials given, which are in the middle of any range that is left free, and against the pure element for any added atoms. That with no reservoir has each cell at the potentials that favour it least, of those that the two crystals allow with the difference between the two mixed elements held as given. A relaxation has settled once its forces are under 0.12 eV/Å and the next step promises under 0.03 eV, or once they are under 0.35 eV/Å and two steps have gained under 0.03 eV.", "check_against_measurements": {"summary": "This method failed its comparison with measurements on such contacts. Against 47 published barriers of cleanly laid contacts on III–V crystals, nearly all pure metals and two on an antimony-covered face, it was 0.30 eV off (root mean square), and 0.19 eV too low on average. The difference between two contacts on one crystal was 0.22 eV off, which is worse than the 0.17 eV of predicting none, though the difference between two semiconductors under one metal did beat that. These compounds, the ordered alloys and interface energies are unchecked. So these values are this method's, and aren't known to be a real contact's.", "properties": {}}, "notes": ["arsenic's chemical potential is against its layers as r²SCAN relaxed them, which lie much further apart than in grey arsenic", "every interface is clean and at 0 K; the search lets the outer 3 to 4 Å of each crystal mix, which for a reactive metal can take up most or all of the contact, as that may be only 11 Å thick", "the search is short and can miss the lowest arrangement, and the barriers have no image lowering or band bending", "the k-mesh is shifted to leave out the zone's centre, so states at a band's very edge aren't sampled; a negative barrier means that the Fermi level lies in the band, and its size is rough", "VASP supplied the band edges' small steps from the k-mesh to the true extrema, and the spin–orbit shift", "the two mixed elements' chemical potentials differ as the energies of formation of GaAs and GaSb do, or as nearly as the contact allows", "Ga₂AsSb is an ordered crystal, which stands for the alloy with equal parts", "a parent compound's calculated gap is 0.2 to 0.4 eV too narrow, so this crystal's is probably narrower than the real alloy's"], "caution": "Some of these results are doubtful; see the notes after them.", "electron_barrier_eV": 0.22, "hole_barrier_eV": 0.19, "hse06_band_gap_eV": 0.41, "interface_energy_J_per_m2": 0.35, "interface_energy_with_no_reservoir_J_per_m2": 0.36, "values_are": "means over the cells", "cells_without_a_result": 0, "barrier_standard_error_eV": 0.1, "barrier_standard_error_is": "from the 0.14 eV by which such a contact's cells usually scatter", "chemical_potentials_against_the_elements_eV": {"Ga": -0.2, "As": -0.63, "Sb": -0.2, "Ni": -0.01, "In": -0.02}, "cells": [{"contact_face": "(10-11)", "contact_strains_percent": [-1.6, -2.1], "area_angstrom2": 104.6, "formula": "As24Ga54In31Ni62Sb30", "electron_barrier_eV": 0.2, "hole_barrier_eV": 0.21, "interface_energy_J_per_m2": 0.24, "rough_electron_barriers_at_the_semiconductors_upper_and_lower_faces_from_the_field_in_its_middle_eV": [0.32, 0.09], "k_mesh": [4, 2, 1], "largest_force_eV_per_angstrom": 0.05, "relaxation_settled": true, "thickest_mixed_layer_angstrom": 1.5, "contact_atoms": 93, "contact_atoms_over_3.6_angstrom_from_the_semiconductors": 51, "structure_from_the_learned_potential": {"lattice_angstrom": [[8.351, 0.0, 0.0], [0.0, 12.527, 0.0], [-4.099, -0.418, 38.473]], "species": ["Ni", "Ni", "Ni", "Ni", "In", "In", "In", "In", "In", "In", "In", "In", "Ni", "Ni", "Ni", "Ni", "Ni", "Ni", "Ni", "Ni", "Ni", "Ni", "Ni", "In", "Ni", "In", "Ni", "Ga", "In", "Ni", "Ga", "In", "In", "In", "In", "Ni", "Ga", "Ga", "Ga", "Ga", "Sb", "Sb", "Sb", "Sb", "Sb", "Sb", "Ga", "Ga", "Ga", "Ga", "Ga", "Ga", "As", "As", "As", "As", "As", "As", "Ga", "Ga", "Ga", "Ga", "Ga", "Ga", "Sb", "Sb", "Sb", "Sb", "Sb", "Sb", "Ga", "Ga", "Ga", "Ga", "Ga", "Ga", "As", "As", "As", "As", "As", "As", "Ga", "Ga", "Ga", "Ga", "Ga", "Ga", "Sb", "Sb", "Sb", "Sb", "Sb", "Sb", "Ga", "Ga", "Ga", "Ga", "Ga", "Ga", "As", "As", "As", "As", "As", "As", "Ga", "Ga", "Ga", "Ga", "Ga", "Ga", "Sb", "Sb", "Sb", "Sb", "Sb", "Sb", "Ga", "Ga", "Ga", "Ga", "Ga", "Ga", "As", "As", "As", "As", "As", "As", "Ga", "Ga", "Ga", "Sb", "Sb", "Ga", "Sb", "Ni", "Ga", "Sb", "Ga", "Sb", "Sb", "Ni", "Ni", "Ni", "Ni", "Ni", "Ni", "Ni", "Ni", "Ni", "Ni", "In", "In", "In", "In", "In", "Ni", "Ni", "Ni", "Ni", "In", "In", "In", "Ni", "Ni", "Ni", "Ni", "Ni", "Ni", "Ni", "Ni", "Ni", "Ni", "Ni", "Ni", "In", "In", "In", "In", "Ni", "Ni", "Ni", "Ni", "In", "In", "In", "In", "Ni", "Ni", "Ni", "Ni", "Ni", "Ni", "Ni", "Ni", "Ni", "Ni", "Ni", "Ni"], "cartesian_positions_angstrom": [[2.035, 4.412, -16.461], [3.976, 10.655, -16.334], [6.149, 4.52, -16.386], [8.131, 10.665, -16.371], [6.109, 8.533, -16.306], [4.19, 2.55, -16.696], [6.219, 0.17, -16.354], [8.234, 2.817, -16.36], [1.887, -0.147, -16.208], [1.826, 8.929, -16.325], [8.322, 6.236, -16.194], [3.743, 6.458, -15.879], [4.063, 0.326, -15.12], [8.25, 0.642, -15.005], [4.023, 8.783, -14.778], [2.11, 2.303, -14.988], [6.016, 10.553, -14.822], [6.148, 2.494, -14.808], [6.066, 6.422, -14.632], [4.209, 4.216, -14.776], [8.089, 8.565, -14.62], [2.222, 10.51, -14.277], [7.752, 4.483, -14.332], [1.918, 4.67, -13.771], [6.151, 0.305, -13.64], [8.171, 11.043, -13.596], [2.015, 0.303, -13.469], [4.258, 11.208, -13.432], [1.99, 8.252, -13.239], [3.95, 6.494, -13.113], [8.005, 6.575, -13.177], [4.066, 2.034, -13.249], [8.274, 2.241, -13.118], [5.828, 8.51, -12.965], [5.758, 4.549, -12.793], [6.137, 10.871, -11.919], [2.043, 11.019, -11.746], [2.312, 6.219, -11.42], [6.19, 0.68, -11.374], [2.023, 1.121, -11.307], [8.289, 6.295, -10.379], [4.735, 6.255, -10.392], [8.12, 10.471, -10.374], [4.258, 10.469, -10.326], [4.2, 2.079, -10.132], [8.209, 2.064, -10.11], [8.344, 8.382, -8.752], [4.229, 8.34, -8.751], [8.307, 4.266, -8.665], [4.199, 4.292, -8.673], [8.318, 12.413, -8.597], [4.155, 12.446, -8.582], [6.244, -0.01, -7.23], [6.255, 4.194, -7.251], [6.281, 8.372, -7.308], [2.062, 12.499, -7.253], [2.084, 4.21, -7.325], [2.104, 8.354, -7.376], [6.263, 10.431, -5.89], [6.265, 2.088, -5.89], [6.265, 6.299, -5.901], [2.09, 10.408, -5.913], [2.085, 2.098, -5.923], [2.086, 6.296, -5.93], [0.0, 10.439, -4.326], [8.351, 2.088, -4.326], [0.0, 6.264, -4.326], [4.176, 10.439, -4.326], [4.176, 2.088, -4.326], [4.176, 6.264, -4.326], [0.0, 0.0, -2.748], [8.351, 4.176, -2.748], [8.351, 8.351, -2.748], [4.176, 12.527, -2.748], [4.176, 4.176, -2.748], [4.176, 8.351, -2.748], [6.264, 0.0, -1.374], [6.264, 4.176, -1.374], [6.264, 8.351, -1.374], [2.088, 12.527, -1.374], [2.088, 4.176, -1.374], [2.088, 8.351, -1.374], [6.264, 10.439, 0.0], [6.264, 2.088, 0.0], [6.264, 6.264, 0.0], [2.088, 10.439, 0.0], [2.088, 2.088, 0.0], [2.088, 6.264, 0.0], [0.0, 10.439, 1.579], [8.351, 2.088, 1.579], [0.0, 6.264, 1.579], [4.176, 10.439, 1.579], [4.176, 2.088, 1.579], [4.176, 6.264, 1.579], [0.0, 0.0, 3.158], [8.351, 4.176, 3.158], [8.351, 8.351, 3.158], [4.176, 12.527, 3.158], [4.176, 4.176, 3.158], [4.176, 8.351, 3.158], [6.264, 0.0, 4.531], [6.264, 4.176, 4.531], [6.264, 8.351, 4.531], [2.088, 12.527, 4.531], [2.088, 4.176, 4.531], [2.088, 8.351, 4.531], [6.268, 10.438, 5.948], [6.265, 2.074, 5.912], [6.262, 6.278, 5.878], [2.084, 10.428, 5.947], [2.088, 2.098, 5.926], [2.083, 6.265, 5.869], [4.167, 6.322, 7.415], [0.002, 6.328, 7.421], [4.177, 10.381, 7.549], [4.187, 2.065, 7.517], [8.342, 2.071, 7.52], [8.352, 10.392, 7.566], [4.26, 4.254, 8.982], [8.258, 4.258, 8.987], [4.093, 12.478, 9.119], [0.093, 12.496, 9.138], [4.153, 8.286, 9.187], [0.023, 8.289, 9.199], [2.088, 4.244, 10.206], [6.256, 7.841, 10.421], [6.256, 0.014, 10.396], [6.255, 4.747, 10.478], [2.108, 12.439, 10.618], [2.094, 8.421, 10.588], [6.245, 2.372, 10.949], [2.16, 2.182, 11.434], [2.116, 6.228, 11.593], [0.156, 10.114, 12.787], [3.947, 10.116, 12.804], [6.221, 8.232, 12.81], [8.266, 2.159, 12.904], [6.253, 4.097, 12.862], [6.27, 12.254, 12.837], [4.278, 2.318, 13.055], [2.1, 12.201, 13.518], [-0.029, 5.872, 13.28], [4.18, 5.799, 13.356], [8.187, 12.425, 14.167], [4.373, 12.475, 14.148], [6.219, 10.305, 14.202], [2.082, 1.91, 14.317], [2.022, 10.014, 14.587], [6.295, 1.752, 14.489], [4.452, 8.264, 14.495], [8.015, 8.257, 14.484], [6.25, 6.459, 14.475], [8.272, 3.845, 14.696], [2.062, 7.468, 14.981], [2.213, 4.181, 15.74], [5.922, 4.113, 15.603], [4.214, 10.526, 15.932], [8.193, 10.48, 15.929], [2.068, 12.327, 16.016], [6.243, 12.366, 16.059], [4.142, 6.084, 15.931], [8.266, 6.095, 15.941], [4.109, 1.636, 16.118], [0.097, 1.654, 16.131], [6.209, 8.067, 16.522], [0.692, 8.254, 17.001], [3.403, 8.276, 17.047], [6.272, 2.188, 17.302], [8.18, 4.036, 17.321], [2.037, 10.314, 17.462], [2.146, 1.91, 17.638], [2.024, 6.194, 17.348], [6.222, 5.71, 17.487], [4.152, 3.981, 17.58], [6.168, 10.412, 17.674], [4.046, 12.248, 17.762], [8.385, 12.222, 17.683], [4.148, 6.394, 18.794], [8.252, 6.456, 18.812], [6.258, 12.667, 18.898], [1.998, 12.401, 19.14], [6.163, 8.2, 19.184], [2.019, 8.142, 19.125], [8.325, 1.952, 19.025], [4.261, 1.955, 19.038], [1.862, 4.044, 18.946], [6.315, 3.788, 19.286], [4.029, 9.95, 19.146], [8.33, 9.879, 19.038], [3.994, 4.181, 20.305], [8.378, 4.48, 20.662], [6.226, 10.363, 20.351], [1.919, 10.166, 20.691], [6.22, 6.169, 20.582], [2.027, 6.088, 20.575], [8.225, 12.229, 20.614], [4.201, 12.427, 20.559], [4.061, 7.972, 20.767], [8.219, 8.038, 20.836], [6.158, 1.697, 20.826], [2.267, 2.048, 20.43]]}, "structure_relaxed_in_r2scan": {"lattice_angstrom": [[8.351, 0.0, 0.0], [0.0, 12.527, 0.0], [-4.091, -0.455, 38.451]], "species": ["Ni", "Ni", "Ni", "Ni", "In", "In", "In", "In", "In", "In", "In", "In", "Ni", "Ni", "Ni", "Ni", "Ni", "Ni", "Ni", "Ni", "Ni", "Ni", "Ni", "In", "Ni", "In", "Ni", "Ga", "In", "Ni", "Ga", "In", "In", "In", "In", "Ni", "Ga", "Ga", "Ga", "Ga", "Sb", "Sb", "Sb", "Sb", "Sb", "Sb", "Ga", "Ga", "Ga", "Ga", "Ga", "Ga", "As", "As", "As", "As", "As", "As", "Ga", "Ga", "Ga", "Ga", "Ga", "Ga", "Sb", "Sb", "Sb", "Sb", "Sb", "Sb", "Ga", "Ga", "Ga", "Ga", "Ga", "Ga", "As", "As", "As", "As", "As", "As", "Ga", "Ga", "Ga", "Ga", "Ga", "Ga", "Sb", "Sb", "Sb", "Sb", "Sb", "Sb", "Ga", "Ga", "Ga", "Ga", "Ga", "Ga", "As", "As", "As", "As", "As", "As", "Ga", "Ga", "Ga", "Ga", "Ga", "Ga", "Sb", "Sb", "Sb", "Sb", "Sb", "Sb", "Ga", "Ga", "Ga", "Ga", "Ga", "Ga", "As", "As", "As", "As", "As", "As", "Ga", "Ga", "Ga", "Sb", "Sb", "Ga", "Sb", "Ni", "Ga", "Sb", "Ga", "Sb", "Sb", "Ni", "Ni", "Ni", "Ni", "Ni", "Ni", "Ni", "Ni", "Ni", "Ni", "In", "In", "In", "In", "In", "Ni", "Ni", "Ni", "Ni", "In", "In", "In", "Ni", "Ni", "Ni", "Ni", "Ni", "Ni", "Ni", "Ni", "Ni", "Ni", "Ni", "Ni", "In", "In", "In", "In", "Ni", "Ni", "Ni", "Ni", "In", "In", "In", "In", "Ni", "Ni", "Ni", "Ni", "Ni", "Ni", "Ni", "Ni", "Ni", "Ni", "Ni", "Ni"], "cartesian_positions_angstrom": [[2.008, 4.437, -16.448], [3.983, 10.676, -16.295], [6.15, 4.529, -16.408], [8.162, 10.684, -16.332], [6.079, 8.528, -16.294], [4.175, 2.56, -16.646], [6.208, 0.162, -16.354], [8.232, 2.806, -16.372], [1.92, -0.127, -16.186], [1.826, 8.903, -16.288], [8.317, 6.27, -16.212], [3.74, 6.473, -15.906], [4.088, 0.373, -15.097], [8.246, 0.626, -15.014], [4.022, 8.785, -14.755], [2.074, 2.302, -14.963], [6.04, 10.543, -14.812], [6.145, 2.472, -14.829], [6.064, 6.408, -14.668], [4.232, 4.268, -14.78], [8.076, 8.588, -14.629], [2.209, 10.51, -14.279], [7.803, 4.5, -14.37], [1.95, 4.666, -13.76], [6.148, 0.323, -13.636], [8.168, 11.062, -13.564], [2.025, 0.291, -13.453], [4.264, 11.215, -13.452], [2.015, 8.272, -13.17], [3.992, 6.485, -13.046], [8.027, 6.595, -13.228], [4.057, 2.081, -13.239], [8.259, 2.248, -13.129], [5.833, 8.497, -12.951], [5.818, 4.518, -12.815], [6.129, 10.861, -11.935], [2.051, 10.985, -11.747], [2.303, 6.156, -11.401], [6.198, 0.656, -11.364], [2.021, 1.101, -11.304], [8.228, 6.281, -10.393], [4.789, 6.276, -10.416], [8.127, 10.45, -10.386], [4.254, 10.454, -10.344], [4.208, 2.091, -10.153], [8.207, 2.07, -10.124], [8.345, 8.374, -8.754], [4.222, 8.34, -8.756], [8.304, 4.272, -8.654], [4.206, 4.308, -8.694], [8.318, 12.395, -8.61], [4.154, 12.434, -8.593], [6.244, -0.014, -7.231], [6.251, 4.201, -7.248], [6.28, 8.367, -7.312], [2.061, 12.496, -7.254], [2.088, 4.212, -7.333], [2.102, 8.345, -7.374], [6.263, 10.42, -5.893], [6.263, 2.09, -5.894], [6.265, 6.304, -5.9], [2.091, 10.397, -5.914], [2.086, 2.1, -5.926], [2.085, 6.292, -5.929], [0.0, 10.439, -4.326], [8.351, 2.088, -4.326], [0.0, 6.264, -4.326], [4.176, 10.439, -4.326], [4.176, 2.088, -4.326], [4.176, 6.264, -4.326], [0.0, 0.0, -2.748], [8.351, 4.176, -2.748], [8.351, 8.351, -2.748], [4.176, 12.527, -2.748], [4.176, 4.176, -2.748], [4.176, 8.351, -2.748], [6.264, 0.0, -1.374], [6.264, 4.176, -1.374], [6.264, 8.351, -1.374], [2.088, 12.527, -1.374], [2.088, 4.176, -1.374], [2.088, 8.351, -1.374], [6.264, 10.439, 0.0], [6.264, 2.088, 0.0], [6.264, 6.264, 0.0], [2.088, 10.439, 0.0], [2.088, 2.088, 0.0], [2.088, 6.264, 0.0], [0.0, 10.439, 1.579], [8.351, 2.088, 1.579], [0.0, 6.264, 1.579], [4.176, 10.439, 1.579], [4.176, 2.088, 1.579], [4.176, 6.264, 1.579], [0.0, 0.0, 3.158], [8.351, 4.176, 3.158], [8.351, 8.351, 3.158], [4.176, 12.527, 3.158], [4.176, 4.176, 3.158], [4.176, 8.351, 3.158], [6.264, 0.0, 4.531], [6.264, 4.176, 4.531], [6.264, 8.351, 4.531], [2.088, 12.527, 4.531], [2.088, 4.176, 4.531], [2.088, 8.351, 4.531], [6.269, 10.44, 5.949], [6.263, 2.073, 5.917], [6.266, 6.275, 5.879], [2.085, 10.43, 5.948], [2.086, 2.098, 5.932], [2.086, 6.261, 5.876], [4.176, 6.318, 7.422], [0.001, 6.325, 7.428], [4.178, 10.385, 7.544], [4.185, 2.056, 7.52], [8.34, 2.065, 7.524], [8.354, 10.399, 7.561], [4.268, 4.243, 8.99], [8.245, 4.249, 8.995], [4.099, 12.475, 9.124], [0.086, 12.499, 9.144], [4.146, 8.289, 9.173], [0.036, 8.295, 9.186], [2.083, 4.276, 10.198], [6.261, 7.878, 10.429], [6.256, 0.025, 10.404], [6.257, 4.783, 10.496], [2.107, 12.473, 10.621], [2.098, 8.436, 10.571], [6.213, 2.378, 10.955], [2.154, 2.221, 11.441], [2.108, 6.254, 11.616], [0.136, 10.123, 12.776], [3.966, 10.128, 12.789], [6.209, 8.252, 12.825], [8.247, 2.167, 12.881], [6.255, 4.13, 12.874], [6.26, 12.249, 12.869], [4.296, 2.35, 13.044], [2.093, 12.19, 13.386], [-0.017, 5.891, 13.302], [4.135, 5.765, 13.395], [8.198, 12.446, 14.188], [4.343, 12.485, 14.173], [6.224, 10.316, 14.258], [2.081, 1.896, 14.257], [2.031, 10.014, 14.512], [6.299, 1.794, 14.494], [4.438, 8.262, 14.487], [8.016, 8.258, 14.476], [6.232, 6.47, 14.441], [8.261, 3.844, 14.671], [2.054, 7.494, 15.039], [2.219, 4.191, 15.706], [5.959, 4.159, 15.656], [4.19, 10.501, 15.912], [8.229, 10.473, 15.917], [2.075, 12.321, 15.926], [6.242, 12.372, 16.035], [4.146, 6.085, 15.96], [8.225, 6.093, 15.96], [4.096, 1.676, 16.097], [0.115, 1.681, 16.112], [6.209, 8.055, 16.49], [0.64, 8.247, 17.043], [3.439, 8.268, 17.082], [6.28, 2.132, 17.291], [8.191, 4.044, 17.332], [2.032, 10.318, 17.439], [2.135, 1.845, 17.641], [2.003, 6.167, 17.364], [6.21, 5.754, 17.598], [4.158, 3.966, 17.576], [6.181, 10.39, 17.612], [4.051, 12.265, 17.714], [8.425, 12.253, 17.666], [4.102, 6.391, 18.825], [8.281, 6.445, 18.85], [6.262, 12.61, 18.884], [2.032, 12.358, 19.156], [6.16, 8.181, 19.128], [2.014, 8.157, 19.094], [8.33, 1.924, 19.046], [4.262, 1.926, 19.05], [1.88, 4.003, 18.926], [6.31, 3.744, 19.265], [4.046, 9.967, 19.113], [8.325, 9.913, 19.053], [4.009, 4.164, 20.29], [8.374, 4.412, 20.63], [6.206, 10.316, 20.364], [1.96, 10.119, 20.686], [6.214, 6.125, 20.541], [2.02, 6.058, 20.572], [8.23, 12.22, 20.609], [4.233, 12.39, 20.577], [4.057, 8.02, 20.778], [8.189, 8.053, 20.831], [6.179, 1.657, 20.818], [2.246, 2.017, 20.438]]}}, {"contact_face": "(10-11)", "contact_strains_percent": [3.7, 3.2], "area_angstrom2": 87.2, "formula": "As19Ga40In32Ni61Sb20", "electron_barrier_eV": 0.23, "hole_barrier_eV": 0.18, "interface_energy_J_per_m2": 0.47, "depth_of_the_deepest_atom_whose_bonding_differs_from_the_bulks_angstrom": 4.4, "k_mesh": [4, 4, 1], "largest_force_eV_per_angstrom": 0.04, "relaxation_settled": true, "thickest_mixed_layer_angstrom": 2.6, "contact_atoms": 93, "contact_atoms_over_3.6_angstrom_from_the_semiconductors": 59, "structure_from_the_learned_potential": {"lattice_angstrom": [[4.176, 8.351, 0.0], [-8.351, 4.176, 0.0], [-1.425, 1.127, 38.222]], "species": ["In", "Ni", "In", "Ni", "Ni", "In", "In", "In", "In", "Ni", "Ni", "Ni", "Ni", "Ni", "Ni", "Ni", "Ni", "In", "In", "In", "Ni", "Ni", "In", "Ni", "In", "In", "Ga", "Ni", "Ga", "Ni", "Ga", "Ga", "Ga", "Sb", "Sb", "Sb", "Sb", "Sb", "Ga", "Ga", "Ga", "Ga", "Ga", "As", "As", "As", "As", "As", "Ga", "Ga", "Ga", "Ga", "Ga", "Sb", "Sb", "Sb", "Sb", "Sb", "Ga", "Ga", "Ga", "Ga", "Ga", "As", "As", "As", "As", "As", "Ga", "Ga", "Ga", "Ga", "Ga", "Sb", "Sb", "Sb", "Sb", "Sb", "Ga", "Ga", "Ga", "Ga", "Ga", "As", "As", "As", "As", "As", "Ga", "Ga", "Ga", "Ga", "Ga", "Sb", "Sb", "Sb", "Sb", "In", "Sb", "Ga", "Ni", "Ni", "Ga", "Ni", "In", "Ga", "Ga", "As", "As", "Ga", "As", "As", "Ni", "Ni", "Ni", "Ni", "Ni", "Ni", "In", "In", "In", "Ni", "In", "Ni", "In", "Ni", "In", "Ni", "Ni", "Ni", "Ni", "Ni", "Ni", "Ni", "Ni", "Ni", "In", "In", "In", "Ni", "Ni", "Ni", "In", "In", "In", "Ni", "Ni", "Ni", "Ni", "Ni", "Ni", "Ni", "Ni", "Ni", "In", "In", "In", "Ni", "Ni", "Ni", "In", "In", "In", "Ni", "Ni", "Ni", "Ni", "Ni", "Ni", "Ni", "Ni", "Ni"], "cartesian_positions_angstrom": [[-1.076, 7.62, -16.796], [-3.541, 2.356, -16.662], [-5.332, 6.623, -16.662], [-3.508, 9.19, -16.641], [0.685, 3.65, -16.534], [-1.047, 1.162, -16.449], [-6.402, 3.505, -16.487], [-1.899, 4.661, -16.303], [2.371, 6.188, -16.223], [-4.272, 4.466, -15.49], [0.958, 8.498, -15.37], [-1.31, 9.688, -15.35], [-3.173, 6.99, -15.3], [0.086, 5.848, -15.128], [-7.042, 5.653, -15.01], [-4.326, 11.898, -14.807], [-5.604, 7.893, -14.301], [-3.6, 9.488, -14.054], [-3.604, 2.458, -14.02], [0.202, 3.535, -13.907], [-1.288, 1.371, -13.804], [-6.101, 3.363, -13.901], [-1.218, 7.634, -13.692], [-2.084, 4.83, -13.625], [-4.551, 5.706, -13.379], [1.949, 7.431, -13.245], [-7.599, 4.806, -12.833], [0.138, 5.807, -12.584], [2.324, 4.847, -12.108], [-6.347, 6.696, -11.936], [-1.92, 2.838, -11.879], [-2.076, 10.802, -11.796], [-2.101, 5.65, -11.445], [-4.294, 10.37, -10.368], [0.138, 2.193, -10.302], [-4.08, 2.14, -10.333], [-4.429, 6.3, -10.284], [0.151, 6.207, -10.138], [4.106, 8.359, -8.771], [-4.25, 4.174, -8.688], [0.027, 8.408, -8.703], [-4.133, 8.378, -8.664], [0.062, 4.155, -8.537], [-6.328, 4.156, -7.324], [2.15, 4.173, -7.224], [2.088, 8.381, -7.298], [-2.114, 4.185, -7.305], [-2.056, 8.354, -7.307], [-2.094, 10.442, -5.919], [-6.263, 6.234, -5.906], [2.093, 6.288, -5.902], [-2.093, 2.113, -5.911], [-2.085, 6.262, -5.919], [-4.176, 2.088, -4.326], [-4.176, 6.264, -4.326], [-4.176, 10.439, -4.326], [0.0, 2.088, -4.326], [0.0, 6.264, -4.326], [-4.176, 4.176, -2.748], [-4.176, 8.351, -2.748], [0.0, 0.0, -2.748], [0.0, 4.176, -2.748], [0.0, 8.351, -2.748], [-6.264, 4.176, -1.374], [2.088, 4.176, -1.374], [2.088, 8.351, -1.374], [-2.088, 4.176, -1.374], [-2.088, 8.351, -1.374], [-2.088, 10.439, 0.0], [-6.264, 6.264, 0.0], [2.088, 6.264, 0.0], [-2.088, 2.088, 0.0], [-2.088, 6.264, 0.0], [-4.176, 2.088, 1.579], [-4.176, 6.264, 1.579], [-4.176, 10.439, 1.579], [0.0, 2.088, 1.579], [0.0, 6.264, 1.579], [-4.176, 4.176, 3.158], [-4.176, 8.351, 3.158], [0.0, 0.0, 3.158], [0.0, 4.176, 3.158], [0.0, 8.351, 3.158], [-6.264, 4.176, 4.531], [2.088, 4.176, 4.531], [2.088, 8.351, 4.531], [-2.088, 4.176, 4.531], [-2.088, 8.351, 4.531], [-2.141, 10.416, 5.946], [-6.314, 6.265, 5.859], [2.066, 6.279, 5.929], [-2.021, 2.026, 5.926], [-2.019, 6.331, 5.948], [0.077, 6.858, 7.556], [0.011, 10.128, 7.451], [-4.239, 6.593, 7.427], [-4.226, 10.172, 7.591], [-0.826, 4.331, 8.402], [0.085, 1.794, 7.592], [-3.48, 4.096, 8.656], [-4.497, 8.274, 9.296], [-4.965, 5.68, 9.6], [-3.994, 12.126, 9.436], [0.282, 10.386, 9.955], [-1.99, 9.096, 10.029], [0.588, 7.837, 10.337], [1.644, 2.922, 10.313], [-1.661, 1.602, 10.427], [-5.315, 3.739, 10.824], [-3.381, 6.77, 10.821], [-0.664, 4.985, 11.004], [3.283, 5.592, 10.984], [2.855, 7.869, 11.334], [1.164, 5.993, 11.903], [-3.124, 11.129, 11.528], [-0.274, 2.844, 11.855], [-1.284, 7.034, 11.903], [-5.474, 5.787, 12.015], [-2.811, 2.704, 12.703], [0.611, 0.662, 13.105], [-2.398, 9.18, 13.107], [-5.272, 3.536, 13.184], [1.839, 3.764, 13.161], [3.385, 6.168, 13.226], [0.908, 8.085, 13.312], [-0.852, 4.846, 13.291], [-3.299, 6.1, 13.457], [-3.019, 11.159, 14.652], [-5.63, 5.82, 14.522], [-0.408, 2.659, 14.534], [-1.172, 7.178, 14.52], [-0.396, 9.876, 14.661], [1.16, 5.826, 14.583], [2.991, 8.33, 14.752], [-2.97, 4.008, 14.796], [-4.478, 8.135, 14.774], [-5.165, 3.733, 15.938], [-0.91, 4.975, 15.896], [3.291, 6.186, 15.957], [-3.485, 6.243, 16.095], [0.691, 7.78, 16.041], [0.709, 0.771, 16.019], [-2.383, 8.822, 16.135], [-2.419, 1.839, 16.06], [1.666, 3.333, 16.161], [-5.436, 5.73, 17.541], [-1.237, 6.964, 17.431], [2.896, 8.329, 17.403], [-2.867, 4.115, 17.44], [1.247, 5.662, 17.407], [-2.875, 11.112, 17.428], [-0.414, 9.77, 17.418], [-0.475, 2.649, 17.412], [-4.582, 8.204, 17.488], [-3.321, 6.414, 18.833], [0.678, 7.874, 18.762], [0.727, 0.822, 18.742], [-2.313, 8.959, 18.818], [-2.412, 1.99, 18.843], [1.726, 3.416, 18.841], [-4.916, 3.447, 18.924], [-0.647, 4.721, 18.913], [3.515, 6.204, 18.921], [-4.673, 8.175, 20.185], [-0.342, 9.674, 20.294], [-0.458, 2.545, 20.246], [-1.165, 6.839, 20.369], [2.69, 8.434, 20.228], [-5.516, 5.696, 20.227], [-2.773, 4.127, 20.084], [1.377, 5.676, 20.103], [-2.762, 11.035, 20.274]]}, "structure_relaxed_in_r2scan": {"lattice_angstrom": [[4.176, 8.351, 0.0], [-8.351, 4.176, 0.0], [-1.402, 1.13, 38.175]], "species": ["In", "Ni", "In", "Ni", "Ni", "In", "In", "In", "In", "Ni", "Ni", "Ni", "Ni", "Ni", "Ni", "Ni", "Ni", "In", "In", "In", "Ni", "Ni", "In", "Ni", "In", "In", "Ga", "Ni", "Ga", "Ni", "Ga", "Ga", "Ga", "Sb", "Sb", "Sb", "Sb", "Sb", "Ga", "Ga", "Ga", "Ga", "Ga", "As", "As", "As", "As", "As", "Ga", "Ga", "Ga", "Ga", "Ga", "Sb", "Sb", "Sb", "Sb", "Sb", "Ga", "Ga", "Ga", "Ga", "Ga", "As", "As", "As", "As", "As", "Ga", "Ga", "Ga", "Ga", "Ga", "Sb", "Sb", "Sb", "Sb", "Sb", "Ga", "Ga", "Ga", "Ga", "Ga", "As", "As", "As", "As", "As", "Ga", "Ga", "Ga", "Ga", "Ga", "Sb", "Sb", "Sb", "Sb", "In", "Sb", "Ga", "Ni", "Ni", "Ga", "Ni", "In", "Ga", "Ga", "As", "As", "Ga", "As", "As", "Ni", "Ni", "Ni", "Ni", "Ni", "Ni", "In", "In", "In", "Ni", "In", "Ni", "In", "Ni", "In", "Ni", "Ni", "Ni", "Ni", "Ni", "Ni", "Ni", "Ni", "Ni", "In", "In", "In", "Ni", "Ni", "Ni", "In", "In", "In", "Ni", "Ni", "Ni", "Ni", "Ni", "Ni", "Ni", "Ni", "Ni", "In", "In", "In", "Ni", "Ni", "Ni", "In", "In", "In", "Ni", "Ni", "Ni", "Ni", "Ni", "Ni", "Ni", "Ni", "Ni"], "cartesian_positions_angstrom": [[-1.12, 7.623, -16.748], [-3.543, 2.363, -16.646], [-5.311, 6.643, -16.621], [-3.533, 9.18, -16.621], [0.682, 3.66, -16.532], [-1.082, 1.119, -16.462], [-6.386, 3.511, -16.454], [-1.894, 4.648, -16.278], [2.334, 6.195, -16.191], [-4.256, 4.478, -15.472], [0.934, 8.486, -15.368], [-1.328, 9.703, -15.324], [-3.164, 6.93, -15.23], [0.056, 5.849, -15.11], [-7.1, 5.664, -15.079], [-4.318, 11.877, -14.829], [-5.59, 7.85, -14.262], [-3.615, 9.475, -14.048], [-3.612, 2.443, -14.013], [0.215, 3.524, -13.903], [-1.298, 1.354, -13.828], [-6.094, 3.373, -13.879], [-1.205, 7.663, -13.657], [-2.073, 4.793, -13.597], [-4.565, 5.652, -13.324], [1.965, 7.411, -13.244], [-7.605, 4.823, -12.864], [0.132, 5.798, -12.598], [2.328, 4.83, -12.12], [-6.344, 6.672, -11.894], [-1.924, 2.822, -11.889], [-2.107, 10.852, -11.763], [-2.056, 5.661, -11.425], [-4.319, 10.37, -10.359], [0.114, 2.189, -10.308], [-4.092, 2.139, -10.344], [-4.378, 6.315, -10.285], [0.199, 6.228, -10.14], [4.082, 8.369, -8.772], [-4.243, 4.194, -8.698], [0.025, 8.42, -8.697], [-4.122, 8.387, -8.652], [0.07, 4.154, -8.551], [-6.335, 4.16, -7.335], [2.156, 4.169, -7.224], [2.078, 8.38, -7.286], [-2.113, 4.185, -7.308], [-2.051, 8.357, -7.294], [-2.093, 10.449, -5.92], [-6.263, 6.231, -5.908], [2.093, 6.283, -5.902], [-2.09, 2.114, -5.91], [-2.084, 6.26, -5.917], [-4.176, 2.088, -4.326], [-4.176, 6.264, -4.326], [-4.176, 10.439, -4.326], [0.0, 2.088, -4.326], [0.0, 6.264, -4.326], [-4.176, 4.176, -2.748], [-4.176, 8.351, -2.748], [0.0, 0.0, -2.748], [0.0, 4.176, -2.748], [0.0, 8.351, -2.748], [-6.264, 4.176, -1.374], [2.088, 4.176, -1.374], [2.088, 8.351, -1.374], [-2.088, 4.176, -1.374], [-2.088, 8.351, -1.374], [-2.088, 10.439, 0.0], [-6.264, 6.264, 0.0], [2.088, 6.264, 0.0], [-2.088, 2.088, 0.0], [-2.088, 6.264, 0.0], [-4.176, 2.088, 1.579], [-4.176, 6.264, 1.579], [-4.176, 10.439, 1.579], [0.0, 2.088, 1.579], [0.0, 6.264, 1.579], [-4.176, 4.176, 3.158], [-4.176, 8.351, 3.158], [0.0, 0.0, 3.158], [0.0, 4.176, 3.158], [0.0, 8.351, 3.158], [-6.264, 4.176, 4.531], [2.088, 4.176, 4.531], [2.088, 8.351, 4.531], [-2.088, 4.176, 4.531], [-2.088, 8.351, 4.531], [-2.159, 10.421, 5.933], [-6.317, 6.269, 5.866], [2.076, 6.276, 5.932], [-2.018, 2.018, 5.936], [-2.015, 6.328, 5.964], [0.096, 6.836, 7.595], [-0.016, 10.134, 7.445], [-4.247, 6.603, 7.432], [-4.222, 10.186, 7.591], [-0.865, 4.334, 8.438], [0.076, 1.809, 7.616], [-3.533, 4.097, 8.635], [-4.483, 8.302, 9.294], [-4.997, 5.701, 9.601], [-3.974, 12.153, 9.411], [0.256, 10.373, 9.955], [-1.994, 9.074, 10.039], [0.587, 7.858, 10.335], [1.682, 3.022, 10.315], [-1.678, 1.602, 10.399], [-5.278, 3.766, 10.834], [-3.411, 6.791, 10.837], [-0.681, 4.994, 11.029], [3.295, 5.589, 11.007], [2.872, 7.876, 11.295], [1.168, 6.015, 11.896], [-3.102, 11.134, 11.493], [-0.243, 2.823, 11.833], [-1.276, 7.06, 11.931], [-5.488, 5.81, 12.023], [-2.771, 2.694, 12.714], [0.629, 0.647, 13.133], [-2.371, 9.204, 13.13], [-5.262, 3.501, 13.177], [1.83, 3.781, 13.176], [3.42, 6.168, 13.232], [0.911, 8.094, 13.329], [-0.863, 4.833, 13.3], [-3.298, 6.094, 13.454], [-3.0, 11.162, 14.704], [-5.619, 5.82, 14.547], [-0.407, 2.636, 14.548], [-1.17, 7.163, 14.548], [-0.384, 9.871, 14.687], [1.141, 5.843, 14.596], [3.002, 8.312, 14.78], [-2.975, 3.996, 14.797], [-4.461, 8.119, 14.761], [-5.154, 3.724, 15.949], [-0.91, 4.945, 15.896], [3.29, 6.156, 15.957], [-3.468, 6.232, 16.09], [0.707, 7.791, 16.048], [0.719, 0.777, 16.023], [-2.384, 8.826, 16.14], [-2.405, 1.84, 16.07], [1.662, 3.358, 16.15], [-5.445, 5.742, 17.507], [-1.213, 6.966, 17.414], [2.919, 8.318, 17.403], [-2.866, 4.086, 17.427], [1.236, 5.674, 17.405], [-2.877, 11.103, 17.43], [-0.416, 9.77, 17.436], [-0.451, 2.634, 17.429], [-4.58, 8.185, 17.483], [-3.311, 6.384, 18.807], [0.706, 7.882, 18.759], [0.742, 0.804, 18.752], [-2.338, 8.934, 18.816], [-2.388, 1.981, 18.84], [1.721, 3.417, 18.834], [-4.915, 3.464, 18.914], [-0.658, 4.729, 18.894], [3.508, 6.183, 18.909], [-4.652, 8.148, 20.145], [-0.378, 9.66, 20.254], [-0.429, 2.561, 20.241], [-1.163, 6.881, 20.328], [2.725, 8.387, 20.234], [-5.502, 5.703, 20.209], [-2.768, 4.118, 20.07], [1.354, 5.685, 20.09], [-2.767, 11.04, 20.246]]}}], "notes_on_the_results": {"notes": ["at electron barriers under 0.19 eV the Fermi level is inside r²SCAN's own conduction band, whose electrons may hold the barrier up", "in all of its cells the two crystals have mixed, so the interface isn't abrupt: the barrier there is that of the mixed layer found, and not of the contact's own crystal and face, and the interface energy includes the heat of that reaction, as far as this thin cell and short search let it go", "along (001) this ordered alloy is a stack of pure planes, and the search tried only three of each face's four endings, so which parent compound's layer meets the contact, and a surplus of up to a plane, may come from that limit or from only a slight preference"]}, "run_times": ["structure search with the learned potential PET-MAD, 2 runs (172 to 201 atoms): 1,303 to 1,432 s each on 16 vCPUs (AMD EPYC).", "r²SCAN relaxation in our DFT code (201 atoms): 186 s on 60 vCPUs (AMD EPYC).", "r²SCAN single point in our DFT code (201 atoms): 1,078 s on 60 vCPUs (Intel Xeon).", "r²SCAN relaxation in our DFT code (172 atoms): 254 s on 16 vCPUs (AMD EPYC).", "r²SCAN single point in our DFT code (172 atoms): 332 s on 60 vCPUs (Intel Xeon)."]}